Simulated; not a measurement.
{"formula": "TiAs2", "space_group": "Pnnm", "property": "relaxed structure and formation energy", "method": {"name": "r²SCAN", "program": "dft", "known_error": "On compounds other than oxides and halides in our tests, it missed measured formation enthalpies by 0.06 eV per atom and volumes by 1.6% on average. Its competing phases and elements may have used any of our builds. Put on one zero, their energies agreed within 0.13 meV per atom in nine of ten, but about one magnetic run in fifty ended in another state."}, "notes": ["A learned potential took the relaxation's first steps, and DFT finished it. No distortion of lower symmetry was looked for, except any that an order of spins or orbitals brings, so the crystal may be unstable against one.", "The hull is built from a list of measured and predicted phases of these elements, in the same method. Most of those were relaxed by a learned potential and then loosely by DFT, which in a few left the potential's cell as it was.", "In our tests the cohesive energies of 22 transition metals missed by 0.4 eV per atom on average, and a compound carries its elements' errors in proportion.", "The states at the Fermi level are averaged over about 0.1 eV.", "A label such as Ti1 counts that element's sites, in the structure's order.", "The formation energy is relative to ω-Ti (lower in r²SCAN than its usual form) and black As (not its usual form)."], "values": {"formation_energy_eV_per_atom": -0.695, "energy_above_hull_meV_per_atom": 11, "cohesive_energy_eV_per_atom": 4.17, "band_gap_eV": 0.0, "states_at_fermi_level_per_eV_per_atom": 0.18, "unenhanced_sommerfeld_coefficient_mJ_per_K2_per_mol_of_atoms": 0.43, "density_g_per_cm3": 6.36, "volume_Å3_per_atom": 17.2, "magnetic_order": "none", "dimensions_of_bonding": 3, "is_polar": false, "nearest_neighbours_Å": {"As–As": 2.55, "Ti–As": 2.62}, "neighbours": {"Ti1": "9 As at 2.62 to 3.02 Å", "Ti2": "8 As (4 at 2.67, 2 at 2.68 and 2 at 2.69 Å) and 1 Ti at 3.09 Å", "As1": "3 As (1 at 2.55 and 2 at 2.72 Å) and 3 Ti (2 at 2.67 and 1 at 2.71 Å)", "As2": "4 Ti (2 at 2.64, 1 at 2.68 and 1 at 2.70 Å) and 4 As (2 at 2.71 and 2 at 2.72 Å)", "As3": "4 Ti (3 at 2.68 and 1 at 3.02 Å) and 2 As at 2.71 Å", "As4": "6 Ti (2 at 2.62, 2 at 2.67 and 2 at 2.69 Å) and 1 As at 2.65 Å"}, "lowest_mixture_of_other_formulas": [{"formula": "TiAs", "space_group": "P6_3/mmc", "share_of_atoms": 0.667, "formation_energy_eV_per_atom": -1.06, "structure_is_from": "the Materials Project"}, {"formula": "As", "share_of_atoms": 0.333}], "energy_above_that_mixture_meV_per_atom": 11}, "structure": {"cell": {"a": 8.936, "b": 13.234, "c": 3.49}, "sites": [["Ti", "4g", 0.0173, 0.2474, 0], ["Ti", "4g", 0.1725, 0.9927, 0], ["As", "4g", 0.1136, 0.4419, 0], ["As", "4g", 0.276, 0.8026, 0], ["As", "4g", 0.332, 0.164, 0], ["As", "4g", 0.4886, 0.5997, 0]], "relaxed_in": "r²SCAN", "before_relaxation": {"source": "a calculated one from the Materials Project", "space_group": "Pnnm", "cell": {"a": 8.941, "b": 13.241, "c": 3.492}, "sites": [["Ti", "4g", 0.018, 0.2474, 0], ["Ti", "4g", 0.1727, 0.9927, 0], ["As", "4g", 0.1137, 0.4421, 0], ["As", "4g", 0.2755, 0.8025, 0], ["As", "4g", 0.3326, 0.1641, 0], ["As", "4g", 0.488, 0.5997, 0]]}}, "notes_on_the_results": {"notes": ["Through its 9 As, Ti1 shares faces with 4 Ti, edges with 6 Ti, and corners with 6 Ti. Through its 8 As, Ti2 shares faces with 5 Ti, edges with 4 Ti, and corners with 6 Ti.", "Another structure of this formula, one built by analogy with a form of HfAs₂, in space group Pnma, lies 9 meV per atom above the crystal.", "The relaxed crystal is itself among the listed phases, one from the Materials Project, and the Materials Project or the COD lists a sample in its space group.", "No lower state came from starting with parallel spins."]}, "run_times": {"relaxation_and_ground_state": ["r²SCAN single point, 4 runs (24 atoms): from 21 s (84 k-points, light settings) to 82 s (240 k-points) on 4 vCPUs (Intel Xeon), summing to 3.8 min.", "r²SCAN single point (24 atoms, 84 k-points, spin-polarised, light settings): 28 s on 16 vCPUs (Intel Xeon).", "r²SCAN relaxation (24 atoms, 84 k-points, 5 steps): 17 s on 16 vCPUs (AMD EPYC).", "r²SCAN single point with band energies (24 atoms, 165 k-points, bands at 126 k-points): 86 s on 4 vCPUs (AMD EPYC 9R45).", "Together these used 33 vCPU-minutes."]}}